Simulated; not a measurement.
{"formula": "RbCe2CuS4", "space_group": "Cmcm", "property": "magnetic ground state among collinear orders", "method": {"name": "r²SCAN+rVV10", "program": "dft", "known_error": "On compounds of Ce, Yb and the actinides in our tests, it told rightly whether a magnet has a net moment or is an antiferromagnet in 29 of 41, and gave moments to 30 of 43 that have no magnetic order. Its competing phases and elements may have used any of our builds. Put on one zero, their energies agreed within 0.13 meV per atom in nine of ten, but about one magnetic run in fifty ended in another state."}, "notes": ["The moments are spins alone, and a site's is that within a sphere whose radius is about 0.4 of its atom's shortest bond.", "r²SCAN leaves the 4f electron of trivalent Ce at the Fermi level, which can make an insulator a metal. A partly filled 4f shell has several states in r²SCAN, and a calculation can end in one that is up to 0.1 eV per atom above the lowest.", "Beside the open 4f shell of trivalent Ce, Eu or Yb, the gap in r²SCAN+rVV10 usually opens at the 4f levels, and was 4 to 8 times too narrow in our tests on five oxides.", "The moment on Ce is the spin alone, without the orbital moment, which opposes the spin and is usually larger."], "caution": "Some of these results are doubtful; see the notes after them.", "values": {"magnetic_order": "antiferromagnetic", "kind_of_order_is_decided_in_this_method": false, "net_moment_μB_per_formula_unit": 0.0, "site_moments_μB": {"Ce": [0.99, -0.99]}, "list_of_orders": [{"order": "the ground state's order (spins opposed in none of the Ce–Ce pairs at 4.11 Å, all at 4.16 Å, none at 4.21 Å, all at 5.31 Å and all at 5.84 Å)", "energy_meV_per_magnetic_atom": -0.7}, {"order": "spins opposed in all of the Ce–Ce pairs at 4.11 Å, none at 4.16 Å, half at 4.21 Å, all at 5.31 Å and all at 5.84 Å", "energy_meV_per_magnetic_atom": -0.4}, {"order": "spins opposed in none of the Ce–Ce pairs at 4.11 Å, all at 4.16 Å, all at 4.21 Å, all at 5.31 Å and all at 5.84 Å", "energy_meV_per_magnetic_atom": -0.3}, {"order": "spins opposed in none of the Ce–Ce pairs at 4.11 Å, none at 4.16 Å, all at 4.21 Å, all at 5.31 Å and none at 5.84 Å", "energy_meV_per_magnetic_atom": -0.1}, {"order": "parallel spins", "energy_meV_per_magnetic_atom": 0}]}, "structure": {"cell": {"a": 4.105, "b": 14.133, "c": 13.992}, "sites": [["Rb", "4c", 0, 0.1044, 0.25], ["Ce", "8f", 0, 0.3654, 0.0601], ["Cu", "4c", 0, 0.8342, 0.25], ["S", "4a", 0, 0, 0], ["S", "4c", 0, 0.4222, 0.25], ["S", "8f", 0, 0.2606, 0.6144]], "relaxed_in": "r²SCAN+rVV10", "starting_structure": "a calculated one, made by putting other elements into a structure from the Materials Project or the Crystallography Open Database and relaxing it with the learned potential PET-OMat"}, "ground_state": {"method": "r²SCAN+rVV10", "program": "dft", "energy_above_hull_meV_per_atom": 0}, "notes_on_the_results": {"notes": ["By their coarse meshes of k-points, the list's energies can be several meV off.", "The lowest orders that were compared lie within 1 meV per magnetic atom of each other, so in this method the crystal would order only below about 10 K, if at all, unless other pairs of spins couple more strongly.", "The magnetic order is undecided, since the lowest states are too close to rank with confidence. One of them has a net moment of 1.0 μB per formula unit, and the values are for another. Spins are parallel out to 4.11 Å, and opposed in all of the Ce–Ce pairs at 4.16 Å and in none at 4.21 Å. The pairs that S bridges at over 140° are Ce–S–Ce at 5.31 Å (146°) and 5.84 Å (180°), all opposed.", "This is the lowest state found from 15 collinear starts. The list's distances and energies, per Ce, are from rougher runs with fewer k-points, on the structure relaxed from parallel spins. With the full k-points, and relaxed only where that promised a gain, this state lies 0.7 meV per Ce below parallel spins. Relaxing this order promised next to no gain, so its structure is the one to which the parallel start relaxed. The gap depends on the order: in r²SCAN+rVV10 and on the same k-points, another state, with a net moment of 1.0 μB per formula unit, has a gap that is 0.09 eV narrower. The list leaves out further states, from −0.1 up."]}}